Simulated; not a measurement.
{"series": "Ions by the loss of F from HfFClₙ, in the gas", "what_changes": "the number of Cl ligands, n", "about": "These values are gathered from the members' own records, and the series may have further members that aren't given here. A pair of members is compared in the methods that have both. The methods disagree on it if two put it in opposite orders, each by more than any stated margin, and it's otherwise too close to tell if one is within that margin. Signs are counted likewise. A percentage is null where the mean size is within the margin. Agreement between methods doesn't show that they're right.", "quantities": [{"quantity": "the threshold at 0 K of dissociative attachment, with the electron on what is lost, in eV", "methods_and_checks": ["A threshold is the least energy that an electron has to bring for the parts at rest, with no barrier or resonance calculated, and a negative one means that the step gives out energy. Single points in PySCF, in a triple-zeta basis with diffuse functions (quadruple zeta for CCSD(T)), on ωB97X-D3(BJ) structures, with a shared spin–orbit shift and, unless the value is vertical, zero-point energy. A member may never have been made. Each ion has the lowest form that any start reached. Other isomers weren't searched for, and may lie lower. Thresholds of attachment aren't checked against measurements."], "members": [{"member": "e⁻ + HfF → Hf + F⁻", "note": "One determinant may give only part of the spin–orbit lowering of the free Hf, so thresholds that produce it may be too high.", "ωB97M-V": 3.53, "PBE0-D3(BJ)": 3.53, "r²SCAN-D4": 3.61, "B2GP-PLYP-D3(BJ)": 3.52, "CCSD(T)": 3.59}, {"member": "e⁻ + HfFCl → HfCl + F⁻", "note": "In the reference determinant of CCSD(T), HfFCl is a mixture of spins (⟨S²⟩ is 0.48, against 0.00 for a pure singlet), which makes CCSD(T) less sure. In the reference determinant of B2GP-PLYP-D3(BJ), HfCl is a mixture of spins (⟨S²⟩ is 0.90, against 0.75 for a pure doublet), which makes B2GP-PLYP-D3(BJ) less sure.", "ωB97M-V": 3.48, "PBE0-D3(BJ)": 3.53, "r²SCAN-D4": 3.7, "B2GP-PLYP-D3(BJ)": 3.49, "CCSD(T)": 3.45}, {"member": "e⁻ + HfFCl2 → HfCl2 + F⁻", "note": "In the reference determinant of CCSD(T), HfCl2 is a mixture of spins (⟨S²⟩ is 0.51, against 0.00 for a pure singlet), which makes CCSD(T) and B2GP-PLYP-D3(BJ) less sure.", "ωB97M-V": 3.31, "PBE0-D3(BJ)": 3.54, "r²SCAN-D4": 3.73, "B2GP-PLYP-D3(BJ)": 3.45, "CCSD(T)": 3.39}, {"member": "e⁻ + HfFCl3 → HfCl3 + F⁻", "ωB97M-V": 3.52, "PBE0-D3(BJ)": 3.49, "r²SCAN-D4": 3.58, "B2GP-PLYP-D3(BJ)": 3.5, "CCSD(T)": 3.52}], "agreement": {"margin": 0.05, "all methods": {"on_each_member's_sign": {"agree": 4, "disagree": 0}, "on_each_pair's_order": {"agree": 0, "disagree": 4, "too_close_to_tell": 2}}, "PBE0-D3(BJ) against ωB97M-V": {"on_each_member's_sign": {"agree": 4, "disagree": 0}, "on_each_pair's_order": {"agree": 0, "disagree": 0, "too_close_to_tell": 6}, "mean_difference": 0.0625, "mean_absolute_difference_as_percent_of_the_mean_size": 2.2, "mean_absolute_difference_in_changes_between_members_as_percent_of_their_mean_size": 118.6}, "r²SCAN-D4 against ωB97M-V": {"on_each_member's_sign": {"agree": 4, "disagree": 0}, "on_each_pair's_order": {"agree": 0, "disagree": 2, "too_close_to_tell": 4}, "mean_difference": 0.195, "mean_absolute_difference_as_percent_of_the_mean_size": 5.6, "mean_absolute_difference_in_changes_between_members_as_percent_of_their_mean_size": 174.3}, "B2GP-PLYP-D3(BJ) against ωB97M-V": {"on_each_member's_sign": {"agree": 4, "disagree": 0}, "on_each_pair's_order": {"agree": 1, "disagree": 0, "too_close_to_tell": 5}, "mean_difference": 0.03, "mean_absolute_difference_as_percent_of_the_mean_size": 1.3, "mean_absolute_difference_in_changes_between_members_as_percent_of_their_mean_size": 71.4}, "CCSD(T) against ωB97M-V": {"on_each_member's_sign": {"agree": 4, "disagree": 0}, "on_each_pair's_order": {"agree": 3, "disagree": 0, "too_close_to_tell": 3}, "mean_difference": 0.0275, "mean_absolute_difference_as_percent_of_the_mean_size": 1.2, "mean_absolute_difference_in_changes_between_members_as_percent_of_their_mean_size": 55.7}}}, {"quantity": "the threshold at 0 K of dissociative ionisation, in eV", "methods_and_checks": ["A threshold is the least energy that an electron has to bring for the parts at rest, with no barrier or resonance calculated, and a negative one means that the step gives out energy. Single points in PySCF, in a triple-zeta basis with diffuse functions (quadruple zeta for CCSD(T)), on ωB97X-D3(BJ) structures, with a shared spin–orbit shift and, unless the value is vertical, zero-point energy. A member may never have been made. Each ion has the lowest form that any start reached. Other isomers weren't searched for, and may lie lower. The check that follows covers only the members that are marked as within it. On 16 measured thresholds of dissociative ionisation (of halomethanes, three hydrides and three carbonyls), ωB97M-V is off by a mean of 0.25 eV (2.1%), which passes the limit of 3% that was set beforehand, as do its trends."], "members": [{"member": "e⁻ + HfF → Hf⁺ + F + 2 e⁻", "note": "The spin–orbit shift, which is only rough for a transition metal's ions, is 0.19 eV for this value. In ωB97M-V, Hf⁺ is a mixture of spins (⟨S²⟩ is 0.91, against 0.75 for a pure doublet), and no energy is corrected for that. Its own record has more doubts.", "ωB97M-V": 13.32, "PBE0-D3(BJ)": 13.32, "r²SCAN-D4": 13.45, "B2GP-PLYP-D3(BJ)": 13.37, "CCSD(T)": 13.37}, {"member": "e⁻ + HfFCl → HfCl⁺ + F + 2 e⁻", "note": "In the reference determinant of CCSD(T), HfFCl is a mixture of spins (⟨S²⟩ is 0.48, against 0.00 for a pure singlet), which makes CCSD(T) less sure. In ωB97M-V, HfCl⁺ is a mixture of spins (⟨S²⟩ is 0.39, against 0.00 for a pure singlet), and no energy is corrected for that.", "ωB97M-V": 13.8, "PBE0-D3(BJ)": 13.67, "r²SCAN-D4": 13.81, "B2GP-PLYP-D3(BJ)": 13.82, "CCSD(T)": 13.87}, {"member": "e⁻ + HfFCl2 → HfCl2⁺ + F + 2 e⁻", "ωB97M-V": 14.31, "PBE0-D3(BJ)": 14.16, "r²SCAN-D4": 14.36, "B2GP-PLYP-D3(BJ)": 14.27, "CCSD(T)": 14.35}, {"member": "e⁻ + HfFCl3 → HfCl3⁺ + F + 2 e⁻", "ωB97M-V": 14.63, "PBE0-D3(BJ)": 14.46, "r²SCAN-D4": 14.64, "B2GP-PLYP-D3(BJ)": 14.61, "CCSD(T)": 14.66}], "agreement": {"margin": 0.05, "all methods": {"on_each_member's_sign": {"agree": 4, "disagree": 0}, "on_each_pair's_order": {"agree": 6, "disagree": 0}}, "PBE0-D3(BJ) against ωB97M-V": {"on_each_member's_sign": {"agree": 4, "disagree": 0}, "on_each_pair's_order": {"agree": 6, "disagree": 0}, "mean_difference": -0.113, "mean_absolute_difference_as_percent_of_the_mean_size": 0.8, "mean_absolute_difference_in_changes_between_members_as_percent_of_their_mean_size": 11.9}, "r²SCAN-D4 against ωB97M-V": {"on_each_member's_sign": {"agree": 4, "disagree": 0}, "on_each_pair's_order": {"agree": 6, "disagree": 0}, "mean_difference": 0.05, "mean_absolute_difference_as_percent_of_the_mean_size": 0.4, "mean_absolute_difference_in_changes_between_members_as_percent_of_their_mean_size": 9.0}, "B2GP-PLYP-D3(BJ) against ωB97M-V": {"on_each_member's_sign": {"agree": 4, "disagree": 0}, "on_each_pair's_order": {"agree": 6, "disagree": 0}, "mean_difference": 0.0025, "mean_absolute_difference_as_percent_of_the_mean_size": 0.2, "mean_absolute_difference_in_changes_between_members_as_percent_of_their_mean_size": 7.0}, "CCSD(T) against ωB97M-V": {"on_each_member's_sign": {"agree": 4, "disagree": 0}, "on_each_pair's_order": {"agree": 6, "disagree": 0}, "mean_difference": 0.0475, "mean_absolute_difference_as_percent_of_the_mean_size": 0.3, "mean_absolute_difference_in_changes_between_members_as_percent_of_their_mean_size": 2.9}}}, {"quantity": "the threshold at 0 K of dissociative attachment, with the electron on what remains, in eV", "methods_and_checks": ["A threshold is the least energy that an electron has to bring for the parts at rest, with no barrier or resonance calculated, and a negative one means that the step gives out energy. Single points in PySCF, in a triple-zeta basis with diffuse functions (quadruple zeta for CCSD(T)), on ωB97X-D3(BJ) structures, with a shared spin–orbit shift and, unless the value is vertical, zero-point energy. A member may never have been made. Each ion has the lowest form that any start reached. Other isomers weren't searched for, and may lie lower. Thresholds of attachment aren't checked against measurements."], "members": [{"member": "e⁻ + HfFCl → HfCl⁻ + F", "note": "In the reference determinant of CCSD(T), HfFCl is a mixture of spins (⟨S²⟩ is 0.48, against 0.00 for a pure singlet), which makes CCSD(T) less sure.", "ωB97M-V": 6.48, "PBE0-D3(BJ)": 6.24, "r²SCAN-D4": 6.39, "B2GP-PLYP-D3(BJ)": 6.49, "CCSD(T)": 6.42}, {"member": "e⁻ + HfFCl2 → HfCl2⁻ + F", "ωB97M-V": 5.39, "PBE0-D3(BJ)": 5.48, "r²SCAN-D4": 5.78, "B2GP-PLYP-D3(BJ)": 5.45, "CCSD(T)": 5.39}, {"member": "e⁻ + HfFCl3 → HfCl3⁻ + F", "ωB97M-V": 5.52, "PBE0-D3(BJ)": 5.51, "r²SCAN-D4": 5.76, "B2GP-PLYP-D3(BJ)": 5.52, "CCSD(T)": 5.42}], "agreement": {"margin": 0.05, "all methods": {"on_each_member's_sign": {"agree": 3, "disagree": 0}, "on_each_pair's_order": {"agree": 2, "disagree": 0, "too_close_to_tell": 1}}, "PBE0-D3(BJ) against ωB97M-V": {"on_each_member's_sign": {"agree": 3, "disagree": 0}, "on_each_pair's_order": {"agree": 2, "disagree": 0, "too_close_to_tell": 1}, "mean_difference": -0.0533, "mean_absolute_difference_as_percent_of_the_mean_size": 2.0, "mean_absolute_difference_in_changes_between_members_as_percent_of_their_mean_size": 30.3}, "r²SCAN-D4 against ωB97M-V": {"on_each_member's_sign": {"agree": 3, "disagree": 0}, "on_each_pair's_order": {"agree": 2, "disagree": 0, "too_close_to_tell": 1}, "mean_difference": 0.18, "mean_absolute_difference_as_percent_of_the_mean_size": 4.1, "mean_absolute_difference_in_changes_between_members_as_percent_of_their_mean_size": 44.0}, "B2GP-PLYP-D3(BJ) against ωB97M-V": {"on_each_member's_sign": {"agree": 3, "disagree": 0}, "on_each_pair's_order": {"agree": 3, "disagree": 0}, "mean_difference": 0.0233, "mean_absolute_difference_as_percent_of_the_mean_size": 0.4, "mean_absolute_difference_in_changes_between_members_as_percent_of_their_mean_size": 5.5}, "CCSD(T) against ωB97M-V": {"on_each_member's_sign": {"agree": 3, "disagree": 0}, "on_each_pair's_order": {"agree": 2, "disagree": 0, "too_close_to_tell": 1}, "mean_difference": -0.0533, "mean_absolute_difference_as_percent_of_the_mean_size": 0.9, "mean_absolute_difference_in_changes_between_members_as_percent_of_their_mean_size": 9.2}}}]}